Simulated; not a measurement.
{"formula": "Bi2S3", "space_group": "R-3c", "property": "dielectric response", "method": {"name": "r²SCAN perturbation theory for the field, and r²SCAN+rVV10 finite displacements for the vibrations, at 0 K", "program": "dft", "known_error": "In our tests of r²SCAN on salts of Pb or Bi, without spin–orbit coupling, the static permittivity was typically 17% from the measured one and up to 68% (12 crystals), and the electronic permittivity was typically 26% too low where it was over 10 (6 crystals)."}, "notes": ["The indices and the reflectance, at normal incidence, hold well below the gap and above the vibrations, and the polarisability is by Clausius and Mossotti's relation. A single permittivity is a mean over directions, and the single index and the reflectance follow from the mean electronic permittivity. The principal indices are listed lowest first, and the birefringence is their spread.", "Tensors have x along a and y in the plane of a and b, and a Born tensor is that of the atom at its site's listed position, with a row for each direction of the field.", "The listed frequencies are harmonic, at Γ and transverse, with each degenerate set given once. Stability away from Γ wasn't calculated.", "The remaining notes are on the crystal's structure and ground state.", "Without spin–orbit coupling, the gap in r²SCAN+rVV10 of a compound of Pb, Bi or Po can be far wider than the real one, as it is in PbTe and Bi₂Te₃.", "With spin–orbit coupling a gap in r²SCAN+rVV10 is usually too narrow, so it needn't be nearer the real one than the gap without."], "caution": "Some of these results are doubtful; see the notes after them.", "values": {"static_permittivity": 78.7, "electronic_permittivity": 11.9, "ionic_permittivity": 66.9, "refractive_index": 3.45, "principal_refractive_indices": [3.418, 3.46, 3.46], "birefringence": 0.042, "reflectance_below_the_gap": 0.303, "electronic_polarisability_Å3_per_formula_unit": 25.6, "static_permittivity_tensor": [[81.7, 0, 0], [0, 81.7, 0], [0, 0, 72.9]], "electronic_permittivity_tensor": [[12.0, 0, 0], [0, 12.0, 0], [0, 0, 11.7]], "born_charges_e": [{"site": "Bi", "mean": 5.65, "tensor": [[5.64, 1.2, 0], [-1.2, 5.64, 0], [0, 0, 5.67]]}, {"site": "S", "mean": -3.77, "tensor": [[-4.79, 0, 0], [0, -2.73, 1.81], [0, 2.07, -3.78]]}], "infrared_active_frequencies_cm-1": [51, 108, 136, 148, 155, 251], "permittivity_that_each_adds": [26.1, 19.8, 18.6, 1.77, 0.6, 0.04], "other_optical_frequencies_cm-1": [44, 45, 65, 104, 125, 126, 127, 178, 182, 251, 282, 294], "highest_polar_longitudinal_frequency_cm-1": 275}, "measured": ["Measured on Bi2S3 (orthorhombic, Pnma): electronic permittivity 10.9.", "Measured on Bi2S3 (Pnma): static permittivity 100 (single crystal)."], "structure": {"cell": {"a": 7.13, "c": 18.655}, "sites": [["Bi", "12c", 0, 0, 0.1493], ["S", "18e", 0.2929, 0, 0.25]], "relaxed_in": "r²SCAN+rVV10", "starting_structure": "a calculated one from the Open Quantum Materials Database"}, "ground_state": {"method": "r²SCAN+rVV10", "program": "dft", "energy_above_hull_meV_per_atom": 62, "magnetic_order": "none"}, "notes_on_the_results": {"notes": ["Of the 66.9 that the ions add to the mean permittivity, 26.1 comes from the vibration at 51 cm⁻¹ (kinetic energy 90% Bi), 19.8 from that at 108 cm⁻¹ (82% S and 18% Bi) and 18.6 from that at 136 cm⁻¹ (86% S and 14% Bi). The polar vibrations' mean frequency, weighted by what each adds and taken over inverse squares, is 72 cm⁻¹.", "The lowest optical vibration's kinetic energy is 99% Bi, and the highest one's 100% S.", "With so narrow a gap the electronic permittivity can be far off.", "The structure's symmetry forbids piezoelectricity.", "The remaining notes are on the crystal's structure and ground state.", "The crystal lies 62 meV per atom above another structure of this formula, a measured one (COD 9003474) in space group Pnma."]}, "run_times": {"this_property": ["r²SCAN+rVV10 finite-difference Γ-point phonons with their ground state (10 atoms, 4×4×4 k-mesh): 37 s on 16 vCPUs (Intel Xeon).", "r²SCAN DFPT permittivity and Born charges with their ground state (10 atoms, 4×4×4 k-mesh, 6×6×6 k-mesh for the density and further k-points of its own for the field's response): 25 s on 16 vCPUs (Intel Xeon).", "Together these used 17 vCPU-minutes."]}}